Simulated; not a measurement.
{"formula": "ScSbO4", "space_group": "Cmmm", "property": "lattice thermal conductivity", "of": {"temperature_K": 600}, "method": {"name": "the phonons' Boltzmann equation with three-phonon, four-phonon and isotope scattering, and wave-like tunnelling between branches, on forces from r²SCAN", "program": "The DFT code, phono3py 4.13 and FourPhonon 1.3, with our own scripts for the force constants", "known_error": "In our test of r²SCAN near 300 K on 44 crystals that are bonded in three dimensions, it lay typically 13% above single crystals' measured values and 50% above polycrystals', and one in ten was off by a factor of 2."}, "notes": ["The conductivity is a mean over directions, for the perfect lattice as it is at 0 K, whether or not that survives to this temperature.", "The force constants were fitted to the forces in 156 randomly displaced supercells, with Born charges found by perturbation theory with r²SCAN.", "The strongest bonds set the cubic forces' share, which says little of a loosely held atom.", "The carriers' medians are weighted by the heat that each mode carries, and that of the free path needn't be the product of the other two. These medians follow whichever modes still carry the heat, so more scattering can raise them.", "The carriers' speed along a direction is only its part that way, and the figures that name no direction are of the mean.", "Branches are counted from the lowest at each wavevector.", "The phonons' mesh has 2,142 wavevectors, and a listed mode's share of the heat is that of all its equivalent wavevectors together. The modes nearest Γ also stand for the longer waves that the mesh misses, so their shares, and those of the lowest frequencies, depend on the mesh.", "Tunnelling between branches is in the conductivity, and is left out of the shares of the heat and of the medians.", "The crystal is taken as perfectly ordered, and any mixing of its elements on one kind of site, as in a solid solution, would usually lower the conductivity, and greatly if their masses differ widely.", "An element's sites are numbered in the order in which the structure lists them.", "Wavevectors q are in the reciprocal axes of the conventional cell.", "The values leave out spin–orbit coupling.", "The remaining notes are on the crystal's structure and ground state.", "The gap in r²SCAN is typically 20 to 30% too narrow, by our tests."], "structure": {"cell": {"a": 6.598, "b": 6.88, "c": 3.136}, "sites": [["Sc", "2a", 0, 0, 0], ["Sb", "2c", 0.5, 0, 0.5], ["O", "4h", 0.205, 0, 0.5], ["O", "4i", 0, 0.3129, 0]], "relaxed_in": "r²SCAN", "starting_structure": "a calculated one, made by putting other elements into a structure from the Materials Project or the Crystallography Open Database and relaxing it with the learned potential PET-OMat"}, "values": {"conductivity_W_per_m_K": 15, "conductivity_by_axis_W_per_m_K": {"a": 14, "b": 9.2, "c": 23}, "isotopically_pure_conductivity_W_per_m_K": 15, "conductivity_in_100_nm_grains_W_per_m_K": 11, "conductivity_by_axis_within_one_100_nm_grain_W_per_m_K": {"a": 8.9, "b": 6.4, "c": 17}, "frequency_below_which_heat_is_carried_in_100_nm_grains_cm-1": {"50%": 141, "90%": 364}, "percent_of_heat_by_the_lowest_three_branches_in_100_nm_grains": 62, "lattice_thermal_diffusivity_mm2_per_s": 4.8, "isochoric_heat_capacity_MJ_per_m3_K": 3.2, "heat_carriers": {"median_free_path_nm": 25, "median_speed_km_per_s": 4.2, "median_lifetime_ps": 5.9, "percent_of_heat_capacity_that_carries_half_the_heat": 1.9}, "heat_carriers_along_the_best_direction": {"median_speed_km_per_s": 3.8, "median_lifetime_ps": 3.9, "percent_of_heat_capacity_that_carries_half_the_heat": 1.9}, "heat_carriers_along_the_worst_direction": {"median_speed_km_per_s": 2.7, "median_lifetime_ps": 5.7, "percent_of_heat_capacity_that_carries_half_the_heat": 0.8}, "frequency_below_which_heat_is_carried_cm-1": {"50%": 110, "90%": 318}, "percent_of_heat_by_frequency_cm-1": {"0 to 50": 16, "50 to 100": 28, "100 to 150": 22, "150 to 200": 10, "200 to 250": 6, "250 to 300": 5, "300 to 350": 4, "350 to 400": 3, "over 400": 5}, "percent_of_heat_by_branch": {"1": 29, "2": 23, "3": 21, "4": 5, "5": 5, "6": 2, "7 to 18": 14}, "modes_that_carry_the_most_heat": [{"branch": 3, "at": "q = (0, 0, 1/17)", "equivalent_wavevectors": 2, "frequency_cm-1": 56, "speed_km_per_s": 8.8, "lifetime_ps": 55, "percent_of_heat": 2.8}, {"branch": 1, "at": "q = (1/9, 0, 0)", "equivalent_wavevectors": 2, "frequency_cm-1": 15, "speed_km_per_s": 2.7, "lifetime_ps": 450, "percent_of_heat": 1.9}, {"branch": 3, "at": "q = (1/9, 1/7, 1/17)", "equivalent_wavevectors": 8, "frequency_cm-1": 81, "speed_km_per_s": 7.7, "lifetime_ps": 13, "percent_of_heat": 1.6}, {"branch": 1, "at": "q = (0, 0, 1/17)", "equivalent_wavevectors": 2, "frequency_cm-1": 24, "speed_km_per_s": 3.8, "lifetime_ps": 160, "percent_of_heat": 1.6}, {"branch": 1, "at": "q = (1/9, 0, 1/17)", "equivalent_wavevectors": 4, "frequency_cm-1": 28, "speed_km_per_s": 3.5, "lifetime_ps": 110, "percent_of_heat": 1.5}, {"branch": 2, "at": "q = (0, 1/7, 0)", "equivalent_wavevectors": 2, "frequency_cm-1": 26, "speed_km_per_s": 3.7, "lifetime_ps": 140, "percent_of_heat": 1.4}, {"branch": 2, "at": "q = (1/9, 0, 0)", "equivalent_wavevectors": 2, "frequency_cm-1": 28, "speed_km_per_s": 4.8, "lifetime_ps": 96, "percent_of_heat": 1.3}, {"branch": 3, "at": "q = (1/9, 0, 1/17)", "equivalent_wavevectors": 4, "frequency_cm-1": 74, "speed_km_per_s": 8.5, "lifetime_ps": 16, "percent_of_heat": 1.3}], "heat_capacity_weighted_anharmonic_linewidth_percent_of_frequency": 2.2, "cubic_forces_at_classical_thermal_displacements_percent_of_harmonic": 18, "four_phonon_percent_of_heat_carrying_phonons_scattering": 7, "tunnelling_percent_of_conductivity": 3}, "ground_state": {"method": "r²SCAN", "program": "dft", "energy_above_hull_meV_per_atom": 0, "magnetic_order": "none"}, "notes_on_the_results": {"notes": ["The conductivity would be 8% higher without four-phonon scattering, and unchanged in the relaxation-time approximation.", "Our own correction for the longest sound waves, which phono3py's mesh samples poorly, gives 9% of the conductivity.", "The grains' walls are taken to scatter every phonon. The conductivity in grains includes 0.46 W/(m K) of tunnelling, which was calculated again with the walls' scattering added to the modes' widths. The values by axis within one grain include tunnelling.", "By the fitted force constants, the lowest optical mode at Γ is 124 cm⁻¹, with 100% of its kinetic energy on O (55% on O1 and 45% on O2); and the lowest mode of the waves that double the cell, at the zone-boundary point q = (1, 0, 0), is 84 cm⁻¹, moving the atoms mostly along a, with 60% of its kinetic energy on Sb, 20% on Sc and 20% on O (13% on O1). A mode can be low because its atoms are heavy, so these shares needn't show which atom is held most loosely.", "A separate calculation of its harmonic spectrum, by frozen waves, found no imaginary mode at its own wavevectors."]}, "run_times": {"this_property": ["Drawing of randomly displaced supercells: 1 s on 4 vCPUs (AMD EPYC).", "r²SCAN single point, 160 runs: from 6 s (18 atoms, 12 k-points) to 23 s (30 atoms, 3×3×3 k-mesh) on 4 vCPUs (AMD EPYC), summing to 31 min.", "r²SCAN DFPT permittivity and Born charges with their ground state (6 atoms, 192 k-points, further k-points of its own for the field's response): 22 s on 4 vCPUs (AMD EPYC).", "phono3py and FourPhonon, phonon Boltzmann transport with three-phonon scattering and randomly sampled four-phonon processes, after a fit of force constants to given forces (6 atoms, 2,142 three-phonon q-points): 4.8 min on 16 vCPUs (AMD EPYC).", "Together these used 3.4 vCPU-hours."]}}